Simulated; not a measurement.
{"material": "Pt₂Sn₃ with Zn on 1 of 8 Pt sites", "family": "alloyed compounds of solder joints and wire bonds", "design": {"compound": "Pt2Sn3", "pad_additive": "Zn", "pad_percent": 10, "solder_additive": "none", "solder_percent": 30}, "formula": "Pt7ZnSn12", "started_from": "a measured structure of the plain compound (Zeitschrift für Metallkunde 40, 405, 1949; Crystallography Open Database 1522860)", "space_group_of_that_start": "P6_3/mmc", "method": "r²SCAN, at 0 K, with the cell and atoms relaxed and without spin–orbit coupling", "check_against_measurements": {"summary": "For plain compounds the change of volume passed its check against diffraction, where differences between two missed by 1.6 percentage points (root mean square, 106 crystals), or 2.1 for those of Fe and Co (19). So did an additive's effect on it in alloys without Fe or Co, missing by 0.8 in 10 series. The heat was compared with calorimetry on 52 crystals, and on 11 additions, whose effects it missed by 3.7 kJ for each mole of atoms, against a bar of 2.5, and the energy above rivals is unchecked.", "properties": {"change of volume": {"bar": "missed, with an error in an additive's effect of 1.01 percentage points in alloys with Fe or Co, the only ones that missed, against a bar of 1 and 1.7 for predicting no change", "least_change_taken_as_resolved": "2.2 percentage points"}, "heat of reaction": {"bar": "missed, with an error in a change of 11 kJ for each mole of atoms, against a bar of 8 and 27 for predicting no change", "least_change_taken_as_resolved": "11.1 kJ/mol of atoms"}}}, "warnings": "The compound is in the lowest of the ordered structures that were tried, which isn't always the one that is known, and it may form only when hot or under pressure. Most measured compounds of Cu, Ni, Fe and Co give out more heat than is calculated, so a positive heat needn't mean that one doesn't form. The rivals are the elements and a list of binary compounds, calculated in the same way, with no solid solutions or ternary compounds. Phonons aren't tested.", "volume_change_on_forming_from_the_solid_elements_percent": -3.54, "heat_of_formation_kJ_per_mole_of_atoms": -49.31, "energy_above_its_rivals_kJ_per_mole_of_atoms": 2.54, "rivals_lowest_mixture_by_shares_of_the_atoms": {"Pt2Sn3": 0.208, "Pt7Zn12": 0.079, "PtSn2": 0.713}, "largest_move_of_an_atom_on_relaxing_angstrom": 0.19, "largest_strain_of_the_cells_shape_percent": 0.9, "passes_the_test_of_stability": true, "test_of_stability": "On relaxing, no atom moves by over 0.6 Å and the cell's shape strains by at most 12%. The crystal also lies at most 5 kJ for each mole of atoms above its rivals, or, if the compound without additives already lies above its own rivals, at most 5 kJ more than that.", "volume_cubic_angstrom_per_atom": 21.811, "density_g_per_cm3": 10.87, "structure_before_relaxing": {"cell_angstrom": [[13.6533, -2.1928, 0.0], [13.6533, 2.1928, 0.0], [-2.1131, 0.0, 7.2963]], "symbols": ["Pt", "Pt", "Pt", "Pt", "Sn", "Sn", "Sn", "Sn", "Sn", "Sn", "Pt", "Pt", "Pt", "Zn", "Sn", "Sn", "Sn", "Sn", "Sn", "Sn"], "fractional_positions": [[0.9285, 0.9285, 0.26183], [0.0715, 0.0715, 0.73817], [0.1785, 0.1785, 0.84517], [0.8215, 0.8215, 0.15483], [0.875, 0.875, 0.875], [0.625, 0.625, 0.625], [0.715, 0.715, 0.04833], [0.285, 0.285, 0.95167], [0.465, 0.465, 0.13167], [0.535, 0.535, 0.86833], [0.4285, 0.4285, 0.76183], [0.5715, 0.5715, 0.23817], [0.6785, 0.6785, 0.34517], [0.3215, 0.3215, 0.65483], [0.375, 0.375, 0.375], [0.125, 0.125, 0.125], [0.215, 0.215, 0.54833], [0.785, 0.785, 0.45167], [0.965, 0.965, 0.63167], [0.035, 0.035, 0.36833]]}, "structure_after_relaxing": {"cell_angstrom": [[13.5275, -2.2017, -0.0198], [13.5275, 2.2017, -0.0198], [-2.1045, -0.0, 7.3263]], "symbols": ["Pt", "Pt", "Pt", "Pt", "Sn", "Sn", "Sn", "Sn", "Sn", "Sn", "Pt", "Pt", "Pt", "Zn", "Sn", "Sn", "Sn", "Sn", "Sn", "Sn"], "fractional_positions": [[0.93099, 0.93099, 0.26525], [0.07066, 0.07066, 0.73843], [0.17832, 0.17832, 0.84567], [0.82134, 0.82134, 0.1534], [0.88053, 0.88053, 0.89582], [0.62428, 0.62428, 0.62543], [0.71402, 0.71402, 0.04735], [0.2848, 0.2848, 0.95141], [0.46513, 0.46513, 0.12959], [0.53466, 0.53466, 0.86629], [0.42331, 0.42331, 0.75855], [0.57096, 0.57096, 0.23599], [0.67793, 0.67793, 0.34363], [0.32432, 0.32432, 0.65749], [0.37811, 0.37811, 0.36551], [0.12403, 0.12403, 0.12227], [0.2126, 0.2126, 0.54401], [0.78462, 0.78462, 0.44897], [0.96285, 0.96285, 0.63314], [0.03654, 0.03654, 0.3718]]}, "additives_sites": "One ordered arrangement, the lowest that the learned potential PET-MAD found on relaxing candidates. It also gave the starting volume.", "unused_percentage": "Where the design's additive is \"none\", nothing is added, and the percentage beside it has no effect.", "run_times": ["search of arrangements with the learned potential PET-MAD (20 atoms): 14 s on 16 vCPUs (AMD EPYC).", "r²SCAN relaxation of the cell, 2 runs (20 atoms): 210 to 612 s each on 16 vCPUs (AMD EPYC).", "r²SCAN bands in the DFT code (20 atoms): 116 s on 16 vCPUs (Intel Xeon)."]}